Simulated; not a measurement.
{"material": "amorphous Si₅₈Ca₃₃Zr₉ oxide", "nominal_atomic_percent": {"Ca": 12.36, "O": 62.55, "Si": 21.72, "Zr": 3.37}, "how_its_cells_were_made": "The learned potential PET-MAD-S 1.6 cooled 6 melts of about 100 atoms (starting temperature 3700 to 4300 K) at 81 to 94 K/ps, with its pressure corrected to DFT's, to 45% of their starting temperature, and then to 300 K in a few ps. VASP, in r²SCAN+rVV10 without spin, then relaxed each glass's atoms and volume at 0 K. Springs kept the hot anions from pairing. So fast a quench leaves more disorder than a real glass has, and the composition may really crystallise or unmix.", "cells": 6, "density": {"method": "The volume that VASP's r²SCAN+rVV10 gave after the learned potential's quench.", "known_error": "It was 4% from the measured density (root mean square) in 45 oxide glasses and dense films.", "g_per_cm3": 2.97}, "thermal_conductivity": {"method": "Calculated by the harmonic theory of Allen and Feldman, in r²SCAN+rVV10 without spin, by our plane-wave PAW DFT code. That relaxed each cell's atoms again at its volume, to 0.003 eV/Å, and found its force constants by perturbation theory, at 500 eV and Γ. They were interpolated to 4×4×4 wavevectors, with the long-ranged forces of the Born charges. A mode's diffusivity sums its couplings to the others by the heat flux, and we gave that sum's delta function a Gaussian's standard deviation of 1.3 meV, which is four spacings of the lower half of the modes. The modes have Bose–Einstein statistics, and the structure is frozen at every temperature. Anharmonicity, the long free paths of sound waves, any electrons' heat and a film's interfaces are left out.", "known_error": "It usually reads low, and it failed its check on films. For about 55 bulk oxide glasses at room temperature, it gave a median 0.8 of the measured value, and 0.65 to 1.1 for eight in ten. About a quarter of those were measured as diffusivities, which we multiplied by our own heat capacities. For 19 oxide and nitride films the median was 0.8 too, but that range was 0.5 to 1.6, and it predicted the changes between one laboratory's films no better than assuming none. In–Zn and In–Ga–Zn oxides read 0.45 to 0.75, and no oxide of Hf or Zr could be checked. Other temperatures are nearly unchecked, and the cold values can be much lower still, as Si₃N₄'s was at 100 K.", "numerical_tests": "In tests on three to fourteen oxide cells each, other k-points, a higher cutoff or HSE06 moved the value at 300 K by under 2%. Twice the atoms moved Al₂O₃'s by 2%, and SiO₂'s by −1 ± 8%. VASP's force constants, with our own sum, agreed within 3% in two cells.", "at_300_k_w_per_m_k": 0.802, "its_standard_error_over_the_cells": 0.009, "by_cell_at_300_k_w_per_m_k": {"1": 0.791, "2": 0.778, "3": 0.798, "4": 0.789, "5": 0.818, "6": 0.837}, "thermal_diffusivity_at_300_k_mm2_per_s": 0.394, "by_temperature_w_per_m_k": {"100 K": 0.437, "150 K": 0.589, "200 K": 0.686, "250 K": 0.753, "300 K": 0.802, "400 K": 0.867, "500 K": 0.907, "600 K": 0.933}}, "minimum_thermal_conductivity": {"method": "Cahill and Pohl's formula, for comparison, with the speeds of sound from Voigt's averages of VASP's r²SCAN+rVV10 elastic constants. For those a learned potential proposed how the ions follow a strain.", "known_error": "For about 75 oxides and nitrides, the value at 300 K was a median 1.0 times the measured one, and 0.7 to 1.6 for eight in ten. Such cells' Young's moduli average about a fifth under the measured ones, so the speeds are probably a tenth low.", "longitudinal_and_transverse_speeds_km_per_s": [5.67, 3.11], "at_300_k_w_per_m_k": 1.0, "at_high_temperature_w_per_m_k": 1.2}, "thermodynamics": {"method": "Our harmonic sums over the same r²SCAN+rVV10 modes of our DFT code, at constant volume.", "known_error": "They weren't checked against measurements. They leave out anharmonicity, expansion, the glass transition and the configurational entropy.", "heat_capacity_j_per_g_k": {"100 K": 0.27, "150 K": 0.414, "200 K": 0.526, "250 K": 0.615, "300 K": 0.686, "400 K": 0.789, "500 K": 0.856, "600 K": 0.901}, "vibrational_entropy_at_300_k_j_per_k_and_mole_of_atoms": 16.7, "zero_point_energy_mev_per_atom": 88.5}, "vibrations": {"method": "Our sums over the same harmonic r²SCAN+rVV10 modes and Allen–Feldman diffusivities of our DFT code, with the cells pooled. A participation ratio is 1 where all atoms share a mode's energy equally.", "known_error": "They weren't checked against measurements. In four cells of various glasses, VASP's wavenumbers agreed within about 5 cm⁻¹ (root mean square). So small a cell describes the lowest band poorly, and overstates a localised mode's participation ratio.", "columns": ["per cent of the modes", "their mean diffusivity in mm²/s", "per cent of the conductivity at 300 K", "their mean participation ratio at Γ", "per cent of the infrared intensity at Γ, by the Born charges of every cell"], "by_wavenumber_per_cm": {"0 to 100": [6.6, 0.793, 19.8, 0.38, 0.6], "100 to 200": [15.8, 0.553, 32.0, 0.4, 3.3], "200 to 300": [15.8, 0.408, 21.9, 0.41, 7.0], "300 to 400": [13.1, 0.282, 11.3, 0.42, 8.1], "400 to 500": [11.7, 0.245, 7.5, 0.4, 10.5], "500 to 600": [7.8, 0.205, 3.7, 0.32, 6.5], "600 to 700": [3.8, 0.108, 0.7, 0.19, 3.5], "700 to 800": [4.4, 0.109, 0.7, 0.19, 3.9], "800 to 900": [3.4, 0.064, 0.2, 0.1, 8.0], "900 to 1000": [7.5, 0.142, 0.9, 0.16, 25.3], "1000 to 1100": [7.3, 0.215, 1.0, 0.18, 17.2], "1100 to 1200": [2.6, 0.209, 0.3, 0.1, 5.1], "1200 to 1300": [0.3, 0.07, 0.0, 0.02, 0.8]}}, "dielectric_response": {"method": "Perturbation theory in r²SCAN+rVV10 by our DFT code, on a shifted 2×2×2 mesh, with the ions' part from the harmonic modes at Γ. One soft mode can dominate that part in a cell, so these are medians over every cell.", "known_error": "These weren't themselves checked against measurements. In 356 oxide cells both constants were a median 2% above those of a method in VASP, whose static constant erred by about 25% against measured oxides. That one was 1.6 to 1.8 times too high for five of nine films with much La or Zr, and only 0.4 to 0.6 of the four highest measured constants, those of Nb₂O₅, SrTa₂O₆, LaLuO₃ and a bismuth borate.", "electronic_dielectric_constant": 2.75, "static_dielectric_constant": 8.55, "mean_born_charges_e": {"Ca": 2.39, "O": -1.83, "Si": 3.17, "Zr": 4.49}}, "run_times": ["r²SCAN+rVV10 relaxation, perturbation theory with a field and Allen–Feldman sums in our DFT code, 6 runs (99 to 101 atoms): 402 to 786 s each on 16 vCPUs (AMD EPYC)."]}